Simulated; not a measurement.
{"formula": "Lu2Ti4O11", "space_group": "C2/c", "property": "point defect", "of": {"defect": "interstitial Ti"}, "method": {"name": "HSE06 supercell at one k-point, with the atoms held where r²SCAN left them after a search in PBEsol, and corrected for its size", "program": "VASP 6.6.1, with our DFT code for the band gap and the permittivities, and pydefect 0.10.1 for the correction"}, "notes": ["Charges from +4 to −2 were calculated, in a supercell of 102 atoms whose images lie 10.0 Å apart. There, at one mean-value k-point, away from Γ, VASP relaxed 23 defect structures with PBEsol, and then, with r²SCAN, the best at each charge that the defect held. A relaxation stops, often at its first step in the second functional, once it is predicted to gain under 4 meV more in the first or 8 meV in the second, and that gain is counted. One that runs out of steps may have up to 50 meV left. The size correction (after Kumagai and Oba) uses a static permittivity of 18 to 47 by axis.", "Where Ti has a partly filled d or f shell, its levels are less sure, since its structures and spins come from semilocal functionals, and a hybrid too can misplace such a shell.", "Each charge's spin was chosen at a k-point that splits degenerate levels, and in PBEsol unless another came close there, so a higher one may be the true one. Only its likeliest places were calculated, so a lower one may have been missed. Only the nearest neighbours are listed, so longer bonds may be left out.", "The remaining notes are on the crystal's structure and ground state.", "In a wide-gap oxide of Ti, V, Nb, Ta, Mo or W, the gap in r²SCAN is typically 0 to 15% below the measured edge of absorption, by our tests."], "caution": "Some of these results are doubtful; see the notes after them.", "structure": {"cell": {"a": 13.235, "b": 4.991, "c": 12.79, "beta": 111.08}, "sites": [["Lu", "8f", 0.1883, -0.0021, 0.1156], ["Ti", "8f", 0.0319, 0.4815, 0.4031], ["Ti", "8f", 0.1118, 0.0161, 0.8236], ["O", "4e", 0, 0.6819, 0.25], ["O", "8f", 0.0427, 0.1607, 0.1681], ["O", "8f", 0.0763, 0.3504, 0.5551], ["O", "8f", 0.1275, 0.2024, 0.9545], ["O", "8f", 0.1641, 0.3103, 0.39], ["O", "8f", 0.2202, 0.1539, 0.7885]], "relaxed_in": "r²SCAN", "starting_structure": "a guess, made by putting other elements into another crystal's structure, and relaxing or resizing it with learned potentials"}, "values": {"host_band_gap_eV": 4.81, "stable_charges": [4, 3, 2, 0, -1], "transition_levels": [{"charges": "+4/+3", "above_valence_band_eV": 3.32, "below_conduction_band_eV": 1.49}, {"charges": "+3/+2", "above_valence_band_eV": 3.74, "below_conduction_band_eV": 1.07}, {"charges": "+2/0", "above_valence_band_eV": 4.24, "below_conduction_band_eV": 0.56}, {"charges": "0/-1", "above_valence_band_eV": 4.26, "below_conduction_band_eV": 0.54}]}, "ground_state": {"method": "r²SCAN", "program": "our DFT code", "energy_above_hull_meV_per_atom": 5, "magnetic_order": "none"}, "notes_on_the_results": {"notes": ["VASP then ran HSE06 on six of the defect's structures and on the perfect cell, with the atoms held. Those are the states that were stable in r²SCAN or might become so, with any other spin that lay lowest in PBEsol but that neither of the two could hold, and the hybrid hasn't tested any other charge. The valence-band top is the perfect cell's highest level, moved by r²SCAN's step from its k-point to the true top, and the gap of 4.8 eV is HSE06's by our DFT code.", "As the Fermi level rises through the gap, the defect's charge goes from +4 to +3, then +2, then 0, then −1. (+4/+3) lies 3.32 eV above the valence-band top and 1.49 eV below the conduction-band bottom. (+3/+2) lies 3.74 eV above the valence-band top and 1.07 eV below the conduction-band bottom. (+2/0) lies 4.24 eV above the valence-band top and 0.56 eV below the conduction-band bottom. It takes more than one electron at once (negative U), and there the charge +1 lies 0.24 eV higher. (0/−1) lies 4.26 eV above the valence-band top and 0.54 eV below the conduction-band bottom.", "Counting from the valence-band top, the study from r²SCAN's energies, in the same gap, has (+4/+3) at 3.37 eV; (+3/+2) at 3.61 eV; (+2/−1) at 4.15 eV.", "At a charge of +4, it has 5 O at 1.78 to 2.10 Å, and one Ti atom has moved 1.8 Å away from it. At a charge of +3, with one unpaired electron and 88% of the atoms' spin on two Ti, it has 6 O at 1.97 to 2.04 Å. At a charge of +2, it has 6 O at 1.99 to 2.06 Å and 1 Ti at 2.41 Å. At a charge of 0, with two unpaired electrons and 76% of the atoms' spin on four Ti, it has 6 O at 1.95 to 2.07 Å. At a charge of −1, with three unpaired electrons and 83% of the atoms' spin on six Ti, it has 6 O at 1.96 to 2.07 Å.", "At a charge of −1, HSE06 leaves a force of 1.1 eV/Å, net of any in the perfect cell, on an atom, so that state might gain up to some tenths of an eV by relaxing.", "In the study in r²SCAN, the last electron at a charge of −1 is bound hardly more deeply, if at all, than one that traps itself in the perfect crystal, which gains 0.57 eV with its self-interaction avoided. So it may belong or pass to the host, and that charge may not be stable. In such a compound of Ti, HSE06's gap may be too wide as well as too narrow, and the levels' depths err with it."], "on_the_method": {"known_error": "This sort of defect wasn't checked systematically, but donors' levels deeper than 0.1 eV were 0.3 eV from measured ones on average, and anion vacancies' 0.5 eV."}}, "run_times": {"this_property": ["Our DFT code, r²SCAN single point (34 atoms, 30 k-points): 36 s on 4 vCPUs (Intel Xeon).", "Our DFT code, HSE06 single point with band energies (34 atoms, 25 k-points, bands at 5 k-points): 3.6 min on 16 vCPUs (AMD EPYC).", "Our DFT code, r²SCAN single point with band energies (34 atoms, 54 k-points, bands at 4 k-points): 7 s on 16 vCPUs (AMD EPYC).", "Our DFT code, r²SCAN DFPT Γ-point phonons, permittivity and Born charges with their ground state (34 atoms, 30 k-points, further k-points of its own for the field's response): 2.1 min on 16 vCPUs (AMD EPYC).", "pydefect, finite-size charge corrections, 30 runs: 2 to 4 s each on 4 vCPUs, summing to 70 s.", "Its runs, timed or not, include those on the perfect crystal, and the semilocal search for the defect's structures."]}}